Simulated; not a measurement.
{"formula": "V5RhGe2", "space_group": "P-4m2", "property": "relaxed structure and formation energy", "method": {"name": "r²SCAN", "program": "dft", "known_error": "On alloys and other crystals with few anions or none in our tests, it missed measured formation enthalpies by 0.05 eV per atom and volumes by 1.5% on average. Its competing phases and elements may have used one too. Put on one zero, their energies agreed within 0.13 meV per atom in nine of ten, but about one magnetic run in fifty ended in another state."}, "notes": ["A learned potential took the relaxation's first steps, and DFT finished it. No distortion of lower symmetry was looked for, except any that an order of spins or orbitals brings, so the crystal may be unstable against one.", "The hull is built from a list of measured and predicted phases of these elements, in the same method. Most of those were relaxed by a learned potential and then loosely by DFT, which in a few left the potential's cell as it was.", "In our tests the cohesive energies of 22 transition metals missed by 0.4 eV per atom on average, and a compound carries its elements' errors in proportion.", "The states at the Fermi level are averaged over about 0.1 eV.", "A label such as V1 counts that element's sites, in the structure's order.", "The formation energy is relative to bcc V, fcc Rh and diamond Ge.", "Our list of phases has no other structure of this formula, so none was compared."], "values": {"formation_energy_eV_per_atom": -0.462, "energy_above_hull_meV_per_atom": 0, "cohesive_energy_eV_per_atom": 5.03, "band_gap_eV": 0.0, "states_at_fermi_level_per_eV_per_atom": 0.76, "unenhanced_sommerfeld_coefficient_mJ_per_K2_per_mol_of_atoms": 1.78, "density_g_per_cm3": 7.88, "volume_Å3_per_atom": 13.24, "magnetic_order": "none", "dimensions_of_bonding": 3, "is_polar": false, "nearest_neighbours_Å": {"V–V": 2.34, "V–Rh": 2.39, "V–Ge": 2.63}, "neighbours": {"V1": "2 Rh at 2.39 Å, 4 Ge at 2.63 Å and 8 V at 2.89 Å", "V2": "8 V (2 at 2.34 to 2.37 and 6 at 2.88 to 2.93 Å), 4 Ge (3 at 2.63 and 1 at 2.71 Å) and 2 Rh at 2.90 Å", "Rh": "10 V (2 at 2.39 and 8 at 2.90 Å) and 4 Ge at 2.65 Å", "Ge": "10 V (8 at 2.63 and 2 at 2.71 Å) and 2 Rh at 2.65 Å [icosahedron]"}, "lowest_mixture_of_other_formulas": [{"formula": "V3Ge", "space_group": "Pm-3n", "share_of_atoms": 0.679, "formation_energy_eV_per_atom": -0.384, "structure_is_from": "the Materials Project"}, {"formula": "VRhGe", "space_group": "Pnma", "share_of_atoms": 0.214, "formation_energy_eV_per_atom": -0.526, "structure_is_by_analogy": true}, {"formula": "V5Rh6Ge", "space_group": "Immm", "share_of_atoms": 0.107, "formation_energy_eV_per_atom": -0.492, "structure_is_from": "Alexandria"}], "energy_above_that_mixture_meV_per_atom": -36}, "structure": {"cell": {"a": 4.707, "c": 4.781}, "sites": [["V", "1a", 0, 0, 0], ["V", "4k", 0.2517, 0.5, 0.2464], ["Rh", "1d", 0, 0, 0.5], ["Ge", "2g", 0, 0.5, 0.7565]], "relaxed_in": "r²SCAN", "before_relaxation": {"source": "a guess, made by putting other elements into another crystal's structure, and relaxing or resizing it with learned potentials", "space_group": "P-4m2", "cell": {"a": 4.715, "c": 4.781}, "sites": [["V", "1a", 0, 0, 0], ["V", "4k", 0.2541, 0.5, 0.249], ["Rh", "1d", 0, 0, 0.5], ["Ge", "2g", 0, 0.5, 0.7577]]}}, "notes_on_the_results": {"notes": ["The relaxed crystal is itself among the listed phases, one built by analogy with a form of V₅CrGe₂.", "No lower state came from starting with parallel or opposed spins."]}, "run_times": {"relaxation_and_ground_state": ["The learned potential PET-OMat, first guess at the structure, which DFT may not use (8 atoms): 13 s on 4 vCPUs (AMD EPYC).", "r²SCAN single point, 11 runs: from 9 s (8 atoms, 288 k-points, light settings) to 54 s (8 atoms, 288 k-points, spin-polarised, light settings) on 4 vCPUs (AMD EPYC), summing to 4.5 min.", "r²SCAN single point (16 atoms, 144 k-points, spin-polarised, light settings): 17 s on 16 vCPUs (AMD EPYC).", "r²SCAN relaxation (8 atoms, 360 k-points, 7 steps): 20 s on 4 vCPUs (AMD EPYC).", "r²SCAN single point with band energies (8 atoms, 392 k-points, bands at 207 k-points): 32 s on 4 vCPUs (AMD EPYC).", "Together these used 27 vCPU-minutes."]}}